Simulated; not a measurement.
{"material": "perovskite CaTiO₃ with 1 C for Ti in 8 formula units, stress-free", "wanted": "its permittivity, soft modes and gap, as a capacitor's dielectric", "series": ["perovskite CaTiO₃ with 1 M for Ti in 8 formula units, stress-free: M changes", "perovskite ATiO₃ with 1 C for Ti in 8 formula units, stress-free: A changes"], "method": "Plane-wave PAW DFT in VASP 6.6.1 (a patched build, r10), at 0 K and without spin, in a neutral periodic cell, Ca₈Ti₇CO₂₄. It has a cutoff of 600 eV, mostly the GW potentials, a correction for Pulay stress, and 8 k-points, moved a quarter of a step off Γ. The learned potential PET-MAD searched for distortions from 34 shaken starts, and PBEsol relaxed its lowest 2 minima and went on from the lowest. Each functional relaxed the atoms and the lattice itself, and went on downhill wherever a vibration at Γ was unstable, alone or with a strain, whose stiffness was taken from the learned potential. So only distortions with this cell's period were tried. Force constants are by central differences: along all 117 directions in PBEsol, and along the soft and polar ones (17 in r²SCAN+rVV10 and 21 in the LDA) in the others, with PBEsol's between the rest. Optical permittivities and Born charges are by perturbation theory, which VASP doesn't have for meta-GGAs. So each permittivity that is labelled r²SCAN+rVV10 has that functional's structure and forces, but PBEsol's optical part and Born charges on that structure. For fields of 1 MV/cm, the atoms are relaxed at fixed strain under the field's forces on their zero-field Born charges, with the symmetry that the field leaves. Gaps are on a finer mesh through Γ. A hybrid's is for the r²SCAN+rVV10 structure, as PBEsol's gap there plus the hybrid's change from it on a coarse mesh. The dielectric-dependent hybrid is PBE0 with its share of exact exchange set to 1 over PBEsol's mean optical permittivity there.", "definitions": "Permittivities are relative and at fixed strain, for one domain with classical ions at 0 K, and have no part from moving walls, hopping defects or carriers. a, b and c are the conventional axes of the ideal perovskite structure, as this cell deforms them. Where it shears them, values along a, b and c are along the three perpendicular directions that lie nearest to them. A mean is a third of the trace. A numerical range is for every force constant being 0.1 eV/Å² stiffer or softer, and a permittivity is given as over a value where a direction that carries a dipole is too flat to resolve. The permittivity between two fields is the change in electric displacement over the change in field, each applied to the relaxed cell. An axis's soft mode is the lowest transverse vibration that gives at least a tenth of the ions' permittivity along it, or else the one that gives most. Where several give about a tenth, a slight change in the forces can change which that is. A negative frequency is an imaginary one. A polar distortion is one that allows a polarisation which the ions on their ideal sites wouldn't, and may be only a dopant's off-centring. Shifts are from the nearest ideal sites, less the anions' mean shift. Their polarisation has no part from the electrons, and includes that of the atoms that move around a dopant or vacancy, which isn't ferroelectricity. Space groups hold within 0.012 Å, and coordinations are Hoppe's effective ones. A cell's framework is the bonds of the cations on Ti's sites, up to 1.3 times each one's mean length. The cell counts as its phase while it keeps most of the ideal framework's bonds, gains few others, and keeps roughly its shape, so it may be tilted, distorted, or rebuilt around a dopant.", "known_errors": ["Against measurements, where the first method is judged by marks that were set beforehand. In these checks alone, a cell with any polar distortion counts as having a 1/ε of 0, since none of the measured crystals is ferroelectric.", "1/ε of titanates and KTaO₃ at room temperature, in r²SCAN+rVV10, PBEsol and the LDA: 5 values are off by a mean 46%, 61% and 32%, or with signs −43%, −61% and −12% (mark 20%). That misses. Scored again afterwards, with each polar cell's own permittivity: 5 values are off by a mean 36%, 42% and 32%, or with signs −33%, −41% and −12%.", "1/ε of rutile, titanates and BaZrO₃ under 50 K, in r²SCAN+rVV10, PBEsol and the LDA: 6 values are off by a mean 32%, 49% and 31%, or with signs −27%, −49% and −2.7% (mark 20%). That misses.", "1/ε between undoped oxides or their axes, in r²SCAN+rVV10, PBEsol and the LDA: 20 changes are off by 23%, 24% and 26% of their mean size (mark 50%); the sign is right in 20, 20 and 20 of 20 (mark 80%). That passes. Scored again afterwards, with each polar cell's own permittivity: 20 changes are off by 24%, 26% and 26% of their mean size; the sign is right in 20, 19 and 20 of 20.", "1/ε with doping or alloying, in rutile, perovskites and MgO, where Al in rutile has only a sign, in r²SCAN+rVV10, PBEsol and the LDA: 7 changes are off by 132%, 122% and 136% of their mean size (mark 50%); the sign is right in 8, 5 and 7 of 10 (mark 80%). That misses. Scored again afterwards, with each polar cell's own permittivity: 7 changes are off by 62%, 72% and 63% of their mean size; the sign is right in 8, 6 and 7 of 10.", "Whether a crystal, alloy or strained film is ferroelectric when cold, in r²SCAN+rVV10, PBEsol and the LDA: it's right in 17, 15 and 17 of 19 (mark 80%). That passes.", "SrTiO₃'s permittivity between ±1 MV/cm at room temperature, from a fit that is probably extrapolated, and which of two directions in rutile a field lowers more, in r²SCAN+rVV10, PBEsol and the LDA: 1 value is off by 39%, 54% and 17%, or with signs 39%, 54% and 17% (mark 30%); the sign is right in 1, 1 and 1 of 1 (mark 100%). That misses.", "Undoped oxides' soft modes at room temperature, in r²SCAN+rVV10, PBEsol and the LDA: 11 values are off by a mean 17%, 27% and 15%, or with signs −14%, −27% and −9% (mark 15%). That misses.", "Undoped oxides' lattice constants at room temperature, in r²SCAN+rVV10, PBEsol and the LDA: 12 values are off by a mean 0.2%, 0.3% and 1.2%, or with signs −0.2%, −0.3% and −1.2% (mark 0.5%). That passes.", "Undoped oxides' optical permittivity, which for the first method is PBEsol's on its structure, in r²SCAN+rVV10, PBEsol and the LDA: 7 values are off by a mean 15%, 16% and 15%, or with signs 15%, 16% and 15% (mark 10%). That misses.", "Undoped oxides' gaps, mostly optical ones, in HSE06, the dielectric-dependent hybrid, r²SCAN+rVV10, PBEsol and the LDA: 18 values are off by a mean 8%, 6%, 29%, 42% and 40%, or with signs −2.6%, 3.0%, −29%, −42% and −40% (mark 10%); 11 changes are off by 38%, 20%, 38%, 48% and 43% of their mean size (mark 50%); the sign is right in 10, 11, 10, 9 and 10 of 11 (mark 80%). That passes.", "Undoped CaTiO₃'s permittivity in r²SCAN+rVV10 is about 290 to 590 along its axes, against a measured 170 at room temperature (quoted by Železný and others).", "A ferroelectric cell's permittivity is that of one frozen domain. So a dopant or strain that makes it more polar can lower it here, and yet raise it at room temperature, by bringing the Curie point nearer. No such permittivity has a check against measurements.", "A finer k-mesh moved a soft mode's force constant by up to 0.1 eV/Å² in rutile, anatase and SrTiO₃, which is about 3% of a permittivity of 100, and 30% of one of 1,000. Equivalent axes can differ by as much. Four cases were repeated whole on finer meshes, which moved their gaps by under 1%.", "In the first 63 repeats in Quantum ESPRESSO, with other potentials, PBEsol's 1/ε differed by a median 3%. Soft crystals differed more: KTaO₃'s permittivity was about 330 here and 2,500 there, and BaO's 109 and 75.", "A doped cell is one arrangement, and not an average over them. So the arrangement, and the cell's shape, can decide the sign of a change, and of a trend with the share.", "The learned potential slightly favours polar forms. Of the first 135 cells that were searched again from another seed, two ended lower, by 1 and 4 meV per formula unit. "], "doubts": ["Some of these results are doubtful; see the notes after them."], "static_permittivity_along_a_b_c": {"r²SCAN+rVV10": [90.3, 90.7, 72.8], "PBEsol": [102, 108, 80.8], "LDA": [73.3, 94.8, 59.0]}, "mean_static_permittivity": {"r²SCAN+rVV10": 84.6, "PBEsol": 96.7, "LDA": 75.7}, "principal_static_permittivities": {"r²SCAN+rVV10": [72.5, 86.6, 94.7], "PBEsol": [80.2, 96.0, 114], "LDA": [58.8, 72.5, 95.8]}, "optical_permittivity_along_a_b_c": {"PBEsol on the r²SCAN+rVV10 structure": [5.4, 5.44, 5.43], "PBEsol": [5.39, 5.44, 5.42], "LDA": [5.47, 5.52, 5.48]}, "along b (the most polarisable axis in PBEsol)": {"static_permittivity's_numerical_range": {"r²SCAN+rVV10": [86.0, 96.2], "PBEsol": [101, 116], "LDA": [89.5, 101]}, "permittivity_between_fields_of_±1_MV_per_cm": {"r²SCAN+rVV10": 100, "PBEsol": 111, "LDA": 79.5}, "polarisation_gained_in_each_field_uC_per_cm2": {"r²SCAN+rVV10": [6.07, 11.53], "PBEsol": [6.81, 12.71], "LDA": [6.44, 7.46]}, "energy_stored_in_each_field_J_per_cm3": {"r²SCAN+rVV10": [2.8, 5.21], "PBEsol": [3.08, 5.01], "LDA": [2.95, 3.38]}}, "soft_mode_along_a_b_c_per_cm": {"r²SCAN+rVV10": [117, 87, 103], "PBEsol": [110, 83, 94], "LDA": [125, 85, 212]}, "its_share_of_the_ions'_permittivity": {"r²SCAN+rVV10": [0.32, 0.21, 0.14], "PBEsol": [0.24, 0.27, 0.17], "LDA": [0.12, 0.33, 0.19]}, "the_cell's_lowest_and_highest_optical_vibration_per_cm": {"PBEsol": [83, 1436]}, "gap_eV": {"r²SCAN+rVV10": 2.97, "PBEsol": 2.56, "LDA": 2.57, "HSE06": 4.15, "dielectric-dependent hybrid": 4.28}, "dielectric-dependent_hybrid's_share_of_exact_exchange": 0.184, "space_group": {"r²SCAN+rVV10": "P1, with a polar distortion", "PBEsol": "P1, with a polar distortion", "LDA": "P1, with a polar distortion"}, "a_b_c_A": {"r²SCAN+rVV10": [3.817, 3.832, 3.804], "PBEsol": [3.815, 3.829, 3.799], "LDA": [3.775, 3.787, 3.757]}, "angles_deg": {"r²SCAN+rVV10": [89.5, 90.8, 91.7], "PBEsol": [89.5, 90.8, 91.8], "LDA": [89.5, 90.8, 92.0]}, "volume_per_formula_unit_A3": {"r²SCAN+rVV10": 55.61, "PBEsol": 55.46, "LDA": 53.66}, "mean_polar_shift_of_Ti_along_a_b_c_A": {"r²SCAN+rVV10": [-0.032, 0.078, 0.029], "PBEsol": [-0.031, 0.077, 0.027], "LDA": [-0.03, 0.058, 0.03]}, "polarisation_of_the_ions'_shifts_by_formal_charges_uC_per_cm2": {"r²SCAN+rVV10": 27.5, "PBEsol": 27.0, "LDA": 26.3}, "mean_angle_at_the_anions_that_join_octahedra_deg": {"r²SCAN+rVV10": 152.1, "PBEsol": 151.7, "LDA": 151.5}, "what_explains_them_in_r²SCAN+rVV10": {"by_element": {"Ca": {"mean_bond_A": 2.454, "shortest_bond_A": 2.263, "coordination": 7.6, "largest_shift_A": 0.48, "mean_PBEsol_born_charge_along_a_b_c_e": [2.44, 2.48, 2.44]}, "Ti": {"mean_bond_A": 1.93, "shortest_bond_A": 1.719, "coordination": 5.4, "largest_shift_A": 0.18, "mean_PBEsol_born_charge_along_a_b_c_e": [6.07, 6.02, 6.15]}, "C": {"mean_bond_A": 1.288, "shortest_bond_A": 1.282, "coordination": 3.0, "largest_shift_A": 1.09, "mean_PBEsol_born_charge_along_a_b_c_e": [1.89, 3.21, 2.6]}, "O": {"largest_shift_A": 0.75, "mean_PBEsol_born_charge_along_a_b_c_e": [-2.66, -2.72, -2.71]}}, "framework's_bonds": {"ideal": 48, "lost": 4, "new": 0}, "valence_edge": {"over_the_mean_potential_at_the_oxygen_cores_eV": 122.02, "elements'_shares": {"O": 0.95}}, "conduction_edge": {"over_the_mean_potential_at_the_oxygen_cores_eV": 124.98, "elements'_shares": {"Ti": 0.95}}}, "changes": {"from": "perovskite CaTiO₃, stress-free", "1000 over the mean static permittivity": {"r²SCAN+rVV10": 9.8, "PBEsol": 10.1, "LDA": 8.0, "methods_agree_on_the_sign": "yes", "note": "In PBEsol this change is only an estimate, since a direction in the cell that it's compared with is too flat to resolve. With a force constant of 0.02 eV/Å² there, 1000 over that cell's permittivity is 0.2, but it could be from 0 to 0.9."}, "the permittivity between fields of ±1 MV/cm along the most polarisable axis": {"r²SCAN+rVV10": -91.0, "PBEsol": -97.0, "LDA": -69.5, "methods_agree_on_the_sign": "yes"}, "the gap, in eV": {"r²SCAN+rVV10": 0.13, "PBEsol": 0.13, "LDA": 0.15, "HSE06": 0.18, "dielectric-dependent hybrid": 0.42, "methods_agree_on_the_sign": "yes"}}, "r²SCAN+rVV10_structure": {"cell_A": [[7.633, -0.11, -0.054], [-0.11, 7.663, 0.033], [-0.054, 0.033, 7.608]], "fractional_positions": {"Ca": "0.9623 0.0059 0.0052; 0.0342 0.9856 0.5036; 0.9736 0.5469 0.0116; 0.0222 0.4626 0.5001; 0.4724 0.0352 0.9826; 0.5215 0.9913 0.4905; 0.4721 0.5180 0.9964; 0.5297 0.4797 0.5046", "Ti": "0.2570 0.2563 0.2617; 0.2492 0.7491 0.2490; 0.2593 0.7650 0.7429; 0.7567 0.2552 0.2462; 0.7385 0.2580 0.7585; 0.7411 0.7564 0.2503; 0.7521 0.7504 0.7454", "C": "0.1473 0.2887 0.8278", "O": "0.2035 0.2046 0.9635; 0.0042 0.2030 0.2882; 0.2917 0.9971 0.2734; 0.2927 0.2966 0.4818; 0.0334 0.2133 0.7236; 0.3071 0.9811 0.6978; 0.2962 0.7696 0.9956; 0.0000 0.7892 0.2141; 0.2091 0.4965 0.1997; 0.2018 0.7085 0.4981; 0.0040 0.7886 0.7892; 0.1883 0.4506 0.8045; 0.8192 0.2806 0.0006; 0.5045 0.2841 0.1945; 0.7056 0.9992 0.2051; 0.7205 0.2243 0.4999; 0.5211 0.2966 0.7968; 0.7162 0.0005 0.7901; 0.7210 0.7075 0.0009; 0.4995 0.7051 0.2926; 0.7924 0.5000 0.2878; 0.7754 0.8056 0.5003; 0.5004 0.6896 0.7164; 0.8033 0.5035 0.7092"}}, "notes_on_the_results": {"doubts": ["In r²SCAN+rVV10 and PBEsol a field of 1 MV/cm seems to switch the cell to another polarisation or form, which may even lie slightly lower, so the permittivity between the fields includes that jump, and may not be reversible.", "In r²SCAN+rVV10, PBEsol and the LDA the cell is polar, so its permittivity may be a frozen ferroelectric's, and far from that at room temperature."]}, "run_times": ["a search with the learned potential PET-MAD (40 atoms): 262 s on 16 vCPUs (AMD EPYC).", "PBEsol relaxation in VASP, 3 runs (40 atoms): 299 to 410 s each on 32 vCPUs (AMD EPYC, Intel Xeon).", "PBEsol forces on displaced atoms in VASP, 13 runs (40 atoms): 1,150 to 2,978 s each on 32 vCPUs (AMD EPYC, Intel Xeon).", "r²SCAN+rVV10 relaxation in VASP (40 atoms): 981 s on 32 vCPUs (AMD EPYC).", "PBEsol permittivity and Born charges by perturbation theory in VASP, 2 runs (40 atoms): 1,236 to 1,929 s each on 32 vCPUs (AMD EPYC, Intel Xeon).", "r²SCAN+rVV10 forces on displaced atoms in VASP, 6 runs (40 atoms): 1,156 to 2,220 s each on 32 vCPUs (AMD EPYC, Intel Xeon).", "r²SCAN+rVV10 relaxation under constant forces in VASP, 3 runs (40 atoms): 1,278 to 1,527 s each on 32 vCPUs (AMD EPYC, Intel Xeon).", "r²SCAN+rVV10 levels on a fine mesh in VASP (40 atoms): 594 s on 32 vCPUs (Intel Xeon).", "PBEsol relaxation under constant forces in VASP, 2 runs (40 atoms): 459 to 711 s each on 32 vCPUs (AMD EPYC).", "PBEsol levels on a fine mesh in VASP, 2 runs (40 atoms): 328 to 538 s each on 32 vCPUs (AMD EPYC, Intel Xeon).", "LDA relaxation in VASP (40 atoms): 742 s on 32 vCPUs (AMD EPYC).", "LDA forces on displaced atoms in VASP, 3 runs (40 atoms): 783 to 1,460 s each on 32 vCPUs (AMD EPYC).", "LDA permittivity and Born charges by perturbation theory in VASP (40 atoms): 1,360 s on 32 vCPUs (AMD EPYC).", "LDA relaxation under constant forces in VASP, 2 runs (40 atoms): 267 to 494 s each on 32 vCPUs (AMD EPYC, Intel Xeon).", "LDA levels on a fine mesh in VASP (40 atoms): 540 s on 32 vCPUs (AMD EPYC).", "HSE06 single point in VASP (40 atoms): 831 s on 32 vCPUs (AMD EPYC).", "dielectric-dependent hybrid single point in VASP (40 atoms): 535 s on 32 vCPUs (AMD EPYC)."]}